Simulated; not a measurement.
{"subject": "A step of wet etching: the Ge–O bond of Ge(OH)₃–OGe(OH)₃, attacked in water by HF₂⁻, with no further water molecules", "context": "The cluster is a free molecule that stands for one site of GeO₂, with no lattice to hold it. The etchant is met in buffered and dilute HF. Clusters and etchants are crossed systematically, so this needn't be a workable etch, and one step's rate isn't a film's etch rate.", "cluster_smiles": "[OH][Ge]([OH])([OH])[O:2][Ge:1]([OH])([OH])[OH]", "etchant_smiles": "[F-:3].F", "numbered_atoms": "1 is the centre, 2 leaves it, and 3 or an atom like it attacks. Protons on N, O, S and halogens are free to move, so the names are of the starting forms.", "total_charge": -1, "method": {"search": "A learned potential (OrbMol-v2), with a correction for the solvent that we fitted to DFT, searched at random for the complexes, intermediates and saddles, with protons passing directly or by way of the other molecules. It kept only paths on which the named etchant breaks the named bond, though a water may bind the centre too, and which leave the cluster's other bonds whole. So an attack by another of the molecules, on another bond or on a capping group may be faster. Most of that search ran on a quicker network that we taught to copy the potential, which then refined the lowest. All structures are closed shells, so no path by way of radicals, or of the solid's own electrons and holes, was searched.", "structures_and_vibrations": "B3LYP-D4 in PySCF, in a C-PCM continuum of water with SMD's radii (but at least 2 Å for metals), then converged the lowest candidates, followed each saddle downhill to both its ends by relaxations in short steps, and gave the vibrations, by differences of its forces. Its basis is def2-SVP on H to F, and def2-TZVP on heavier atoms without the main groups' f functions, with diffuse functions on N, chalcogens and halogens. Every structure, vibration and energy here is from DFT or beyond. ", "energies": "Final energies are single points by PySCF, in the def2-TZVPD basis with density fitting, in SMD's continuum of water at 25 °C, with SMD18's radii for Br and I and at least 2 Å for each metal. Elements past Kr have def2's scalar-relativistic core potentials, and there is no other relativity, no spin–orbit coupling and no counterpoise correction. The second continuum is C-PCM, with 1.2 times the van der Waals radii (1.32 Å for H, and at least 2.4 Å for metals) and no surface tensions. The values in a vacuum are on the same structures. There most ions with two or more negative charges don't bind their last electrons, which only the basis holds in. CCSD(T) is a composite estimate of its basis limit in a vacuum, with ωB97M-V's solvation energy added: Hartree–Fock in quadruple zeta, MP2's correlation extrapolated from triple and quadruple zeta (both by PySCF), and Psi4's DLPNO-CCSD(T) less its local MP2 in triple zeta, with its normal cut-offs, but for a tight one on pairs and looser ones on triples. The bases are jun-cc-pV(n+d)Z for H, B to F and Al to Cl, cc-pwCVnZ for the d block, and aug-cc-pwCVnZ less its highest diffuse shell for the heavier p block, with core potentials from Cu on. The d block's outer cores and the heavier p block's d shells are correlated, and other cores are frozen. On 14 small reactions of ours, the local approximation was 0.014 eV (0.6% of their mean size) from canonical CCSD(T) on average, and at most 0.04 eV (3%), and bound every complex a little too weakly.", "charges_and_bond_orders": "Charges, Wiberg's bond orders (both in intrinsic atomic orbitals) and frontier levels are ωB97M-V's in SMD. Atoms are numbered by their lines in that point's own structure, and angles are in degrees.", "free_energies": "A free energy adds to each method's energy the zero-point and thermal terms of a rigid rotor and harmonic oscillator, with Grimme's free-rotor entropy for soft modes, at 1 mol/L. Each state is the lowest arrangement that was found for it, with no symmetry number or entropy of conformers, so values are for one bond. Changes of conformer and of hydrogen bonds, the moves of protons away from an intermediate's centre or within the reactants' and products' complexes, and a metal's uptake of water are all taken to be fast.", "barriers_and_rates": "The barrier is the largest rise in free energy along the path, from the separate reactants, their complex, or any intermediate that is reached before that rise's top. B3LYP-D4, with estimated thermal terms, judges which minima off the path are so reached. But where such a minimum seemed deep enough to raise the barrier, and its way in lay within about 30 kJ/mol of that top, ωB97M-V at 25 °C settles it for all methods. Every method's barrier is along the path that is lowest by ωB97M-V, which needn't be its own lowest. Rates are Eyring's, with no tunnelling or recrossing. The continuum is that of pure water at 25 °C at every temperature, which is a rough stand-in for a hot or concentrated bath, and its own entropy is counted in the energy. Bringing molecules together costs a gas's entropy here, so a barrier from the separate reactants probably grows too fast with temperature, by roughly 15 kJ/mol in 100 K, and these rates give no reliable activation energy."}, "known_errors": "These calculations missed their check against measurements, in every method. On 31 measured rates of molecules in water, ωB97M-V's barriers are 13 kJ/mol (17%) off on average, which is over a hundredfold in rate. It orders 49 of 53 clearly different pairs of molecules' rates rightly, but its differences are about as far off as the measured ones are large. Against 19 etch rates of Si, Ge and their compounds, each taken as one site's barrier, it's 27 kJ/mol (30%) off, and orders only 16 of 21 clear pairs rightly, so it doesn't predict selectivities. Its 22 activation energies are 30 kJ/mol (51%) too low on average. No molecule tested an oxidation, fluoride's attack on Si, or any bond of Si or Ge but Si–O, and nothing tested HfO₂, ZrO₂, a low-k film or any III–V compound but AlN. The continuum alone hydrates a small ion too weakly, so with few waters the separate reactants lie too high, by tens of kJ/mol where there are none, and the levels above them are too low. The barrier can still be much higher, with so little water to carry a proton or hydrate the group that leaves. In our own tests, three new searches in place of the one, with an earlier and less thorough way of following them up, moved 102 barriers by 4 kJ/mol (6%) on average, 13 of them by over 10, and by at most 26. Converging and vibrating the structures again in a triple-zeta basis on every atom moved 21 smaller cases' barriers by 1.2 kJ/mol (1.4%) on average, and by at most 4. The forces leave out the grid's response. Adding it, on a finer grid, moved 34 structures' free energies by 0.3 kJ/mol on average (0.4% of a typical barrier), and by at most 3.", "separate_reactants": {"about": "The zero of every level is the cluster alone at 1 mol/L, and the etchant together with its waters at 1 mol/L, each in the continuum.", "cluster": {"centre": "Ge6", "centre's_charge": 1.8, "centre's_neighbours": [{"atoms": "Ge6–O5", "group": "O(Ge), which leaves", "length_ang": 1.78, "bond_order": 0.73, "charge": -0.94, "hydrogen_bonds_accepted": 0}, {"atoms": "Ge6–O7", "group": "OH", "length_ang": 1.769, "bond_order": 0.79, "charge": -0.87, "hydrogen_bonds_accepted": 0, "angle_from_the_leaving_atom": 110}, {"atoms": "Ge6–O8", "group": "OH", "length_ang": 1.774, "bond_order": 0.78, "charge": -0.88, "hydrogen_bonds_accepted": 0, "angle_from_the_leaving_atom": 110}, {"atoms": "Ge6–O9", "group": "OH", "length_ang": 1.768, "bond_order": 0.79, "charge": -0.87, "hydrogen_bonds_accepted": 0, "angle_from_the_leaving_atom": 111}], "highest_filled_eV": -11.494, "lowest_empty_eV": 0.254}, "etchant_with_its_waters": {"molecules": "HF₂⁻", "highest_filled_eV": -11.583}}, "mechanism": "associative: the centre takes a new group, and the bond breaks afterwards", "lowest_path_found": [{"point": "the reactants' complex", "molecules": "Ge₂H₆O₇ + HF₂⁻", "free_energy_at_25_C_kJ_per_mol": {"ωB97M-V": -19.8, "PBE0-D3(BJ)": -18.9, "r²SCAN-D4": -29.2, "LC-ωPBE-D3(BJ)": -11.2, "ωB97M-V in C-PCM": -18.1}, "energy_without_thermal_terms_by_ωB97M-V_kJ_per_mol": -71.0, "centre": "Ge6", "centre's_charge": 1.78, "centre's_neighbours": [{"atoms": "Ge6–O5", "group": "O(Ge), which leaves", "length_ang": 1.782, "bond_order": 0.73, "charge": -0.95, "hydrogen_bonds_accepted": 0}, {"atoms": "Ge6–O7", "group": "OH", "length_ang": 1.776, "bond_order": 0.77, "charge": -0.89, "hydrogen_bonds_accepted": 0, "angle_from_the_leaving_atom": 110}, {"atoms": "Ge6–O8", "group": "OH", "length_ang": 1.771, "bond_order": 0.78, "charge": -0.88, "hydrogen_bonds_accepted": 0, "angle_from_the_leaving_atom": 111}, {"atoms": "Ge6–O9", "group": "OH", "length_ang": 1.764, "bond_order": 0.8, "charge": -0.86, "hydrogen_bonds_accepted": 0, "angle_from_the_leaving_atom": 109}]}, {"point": "saddle 1", "what": "Between the two ends of its descents, Ge6–F10 forms.", "unstable_mode_per_cm": "67i", "that_mode_mostly_changes": ["Ge6–F10"], "free_energy_at_25_C_kJ_per_mol": {"ωB97M-V": -7.8, "PBE0-D3(BJ)": 2.5, "r²SCAN-D4": -12.9, "LC-ωPBE-D3(BJ)": 5.7, "ωB97M-V in C-PCM": -10.6}, "energy_without_thermal_terms_by_ωB97M-V_kJ_per_mol": -61.1, "centre": "Ge6", "centre's_charge": 1.75, "centre's_neighbours": [{"atoms": "Ge6–O5", "group": "O(Ge), which leaves", "length_ang": 1.787, "bond_order": 0.71, "charge": -0.94, "hydrogen_bonds_accepted": 0}, {"atoms": "Ge6–O7", "group": "OH", "length_ang": 1.803, "bond_order": 0.71, "charge": -0.9, "hydrogen_bonds_accepted": 0, "angle_from_the_leaving_atom": 100}, {"atoms": "Ge6–O8", "group": "OH", "length_ang": 1.787, "bond_order": 0.75, "charge": -0.88, "hydrogen_bonds_accepted": 0, "angle_from_the_leaving_atom": 116}, {"atoms": "Ge6–O9", "group": "OH", "length_ang": 1.781, "bond_order": 0.76, "charge": -0.87, "hydrogen_bonds_accepted": 0, "angle_from_the_leaving_atom": 117}, {"atoms": "Ge6–F10", "group": "F", "length_ang": 2.277, "bond_order": 0.2, "charge": -0.61, "hydrogen_bonds_accepted": 2, "angle_from_the_leaving_atom": 84}]}, {"point": "intermediate 1", "what": "an adduct", "molecules": "Ge₂H₆O₇F⁻ + HF", "free_energy_at_25_C_kJ_per_mol": {"ωB97M-V": -16.6, "PBE0-D3(BJ)": -9.8, "r²SCAN-D4": -24.5, "LC-ωPBE-D3(BJ)": -4.8, "ωB97M-V in C-PCM": -24.2}, "energy_without_thermal_terms_by_ωB97M-V_kJ_per_mol": -73.8, "centre": "Ge6", "centre's_charge": 1.77, "centre's_neighbours": [{"atoms": "Ge6–O5", "group": "O(Ge), which leaves", "length_ang": 1.861, "bond_order": 0.59, "charge": -0.97, "hydrogen_bonds_accepted": 0}, {"atoms": "Ge6–O7", "group": "OH", "length_ang": 1.837, "bond_order": 0.62, "charge": -0.8, "hydrogen_bonds_accepted": 1, "angle_from_the_leaving_atom": 91}, {"atoms": "Ge6–O8", "group": "OH", "length_ang": 1.813, "bond_order": 0.69, "charge": -0.86, "hydrogen_bonds_accepted": 1, "angle_from_the_leaving_atom": 93}, {"atoms": "Ge6–O9", "group": "OH", "length_ang": 1.799, "bond_order": 0.73, "charge": -0.89, "hydrogen_bonds_accepted": 0, "angle_from_the_leaving_atom": 92}, {"atoms": "Ge6–F10", "group": "F", "length_ang": 1.868, "bond_order": 0.48, "charge": -0.65, "hydrogen_bonds_accepted": 0, "angle_from_the_leaving_atom": 178}]}, {"point": "saddle 2", "what": "Between the two ends of its descents, Ge6–O5 breaks and H17 moves from F11 to O5.", "unstable_mode_per_cm": "29i", "that_mode_mostly_changes": ["O5–Ge6"], "free_energy_at_25_C_kJ_per_mol": {"ωB97M-V": 13.2, "PBE0-D3(BJ)": 16.4, "r²SCAN-D4": 4.1, "LC-ωPBE-D3(BJ)": 22.6, "ωB97M-V in C-PCM": 9.8}, "energy_without_thermal_terms_by_ωB97M-V_kJ_per_mol": -38.3, "centre": "Ge6", "centre's_charge": 1.79, "centre's_neighbours": [{"atoms": "Ge6–O5", "group": "OH(Ge), which leaves", "length_ang": 2.542, "bond_order": 0.14, "charge": -0.87, "hydrogen_bonds_accepted": 0}, {"atoms": "Ge6–O7", "group": "OH", "length_ang": 1.779, "bond_order": 0.76, "charge": -0.88, "hydrogen_bonds_accepted": 0, "angle_from_the_leaving_atom": 76}, {"atoms": "Ge6–O8", "group": "OH", "length_ang": 1.768, "bond_order": 0.79, "charge": -0.88, "hydrogen_bonds_accepted": 0, "angle_from_the_leaving_atom": 89}, {"atoms": "Ge6–O9", "group": "OH", "length_ang": 1.762, "bond_order": 0.81, "charge": -0.9, "hydrogen_bonds_accepted": 0, "angle_from_the_leaving_atom": 83}, {"atoms": "Ge6–F10", "group": "F", "length_ang": 1.784, "bond_order": 0.58, "charge": -0.61, "hydrogen_bonds_accepted": 0, "angle_from_the_leaving_atom": 173}], "other_changing_bonds": [{"atoms": "O5–H17", "length_ang": 1.057, "bond_order": 0.6}, {"atoms": "F11–H17", "length_ang": 1.364, "bond_order": 0.23}]}, {"point": "the products' complex", "molecules": "GeH₃O₃F₂⁻ + GeH₄O₄", "free_energy_at_25_C_kJ_per_mol": {"ωB97M-V": -42.9, "PBE0-D3(BJ)": -33.1, "r²SCAN-D4": -49.3, "LC-ωPBE-D3(BJ)": -28.5, "ωB97M-V in C-PCM": -44.6}, "energy_without_thermal_terms_by_ωB97M-V_kJ_per_mol": -106.0, "centre": "Ge6", "centre's_charge": 1.8, "centre's_neighbours": [{"atoms": "Ge6–O5", "group": "OH(Ge), which leaves", "length_ang": 3.905, "bond_order": 0, "charge": -0.9, "hydrogen_bonds_accepted": 0}, {"atoms": "Ge6–O7", "group": "OH", "length_ang": 1.807, "bond_order": 0.7, "charge": -0.84, "hydrogen_bonds_accepted": 1}, {"atoms": "Ge6–O8", "group": "OH", "length_ang": 1.793, "bond_order": 0.75, "charge": -0.88, "hydrogen_bonds_accepted": 0}, {"atoms": "Ge6–O9", "group": "OH", "length_ang": 1.807, "bond_order": 0.7, "charge": -0.84, "hydrogen_bonds_accepted": 1}, {"atoms": "Ge6–F10", "group": "F", "length_ang": 1.871, "bond_order": 0.46, "charge": -0.62, "hydrogen_bonds_accepted": 1}, {"atoms": "Ge6–F11", "group": "F", "length_ang": 1.849, "bond_order": 0.49, "charge": -0.65, "hydrogen_bonds_accepted": 0}]}], "barrier": {"at_25_C_kJ_per_mol": {"ωB97M-V": 32.9, "PBE0-D3(BJ)": 35.3, "r²SCAN-D4": 33.2, "LC-ωPBE-D3(BJ)": 33.8, "ωB97M-V in C-PCM": 34.1}, "range_over_the_methods_kJ_per_mol": 2.4, "that_range_as_percent_of_ωB97M-V's_barrier": 7, "by_ωB97M-V_it_runs": "from the reactants' complex to saddle 2", "its_parts_by_ωB97M-V_kJ_per_mol": {"energy_in_a_vacuum": 81.9, "the_continuum": -49.2, "zero_point_energy": 0.5, "thermal_enthalpy": -0.4, "minus_T_times_entropy": 0.2}, "the_same_rise_by_the_structures'_B3LYP-D4_kJ_per_mol": 32.7}, "rates": [{"celsius": 25, "barrier_by_ωB97M-V_kJ_per_mol": 32.9, "log10_of_the_rate_per_second_with_1_mol_per_L_of_etchant": {"ωB97M-V": 7.0, "PBE0-D3(BJ)": 6.6, "r²SCAN-D4": 7.0, "LC-ωPBE-D3(BJ)": 6.9, "ωB97M-V in C-PCM": 6.8}, "log10_of_the_dilute_rate_constant_from_the_separate_reactants_by_ωB97M-V_L_per_mol_s": "so high that the reactants' meeting would limit it"}, {"celsius": 80, "barrier_by_ωB97M-V_kJ_per_mol": 33.0, "log10_of_the_rate_per_second_with_1_mol_per_L_of_etchant": {"ωB97M-V": 8.0, "PBE0-D3(BJ)": 7.6, "r²SCAN-D4": 7.9, "LC-ωPBE-D3(BJ)": 7.9, "ωB97M-V in C-PCM": 7.8}}], "net_reaction": {"about": "That bond's reaction with the neutral reagent, between separate molecules in the continuum with no explicit water, each at 1 mol/L but for water, which is pure. Against eight measured equilibria, ωB97M-V's net reactions are 28 kJ/mol (109%) too favourable for the four in which HF replaces a borate's OH, and 6 (47%) off on average for the rest. Against the NBS tables (Wagman et al., J. Phys. Chem. Ref. Data 11, Suppl. 2, 1982), ωB97M-V in SMD hydrates a lone HF 14 kJ/mol (43%) too weakly, and a water 4 kJ/mol (16%) too strongly, which by itself makes the side with HF too high.", "smiles": "F + [OH][Ge]([OH])([OH])[O][Ge]([OH])([OH])[OH] >> [OH][Ge]([OH])([OH])[F] + [OH][Ge]([OH])([OH])[OH]", "free_energy_at_25_C_kJ_per_mol": {"ωB97M-V": -29.3, "PBE0-D3(BJ)": -27.7, "r²SCAN-D4": -31.4, "LC-ωPBE-D3(BJ)": -28.6, "CCSD(T)": -25.0, "ωB97M-V in C-PCM": -22.6}, "energy_without_thermal_terms_by_ωB97M-V_kJ_per_mol": -16.0}, "other_saddles_or_held_points": {"about": "These are the structures' own B3LYP-D4 energies, with no thermal terms, above the reactants' complex. None is on the paths above.", "list": [{"between": ["the products' complex", "an adduct"], "is_a_saddle": true, "energy_kJ_per_mol": 38.0, "changing_bonds_ang": ["O–Ge 2.77"]}, {"between": ["the products' complex", "an adduct"], "is_a_saddle": true, "energy_kJ_per_mol": 41.2, "changing_bonds_ang": ["O–Ge 2.85"]}, {"between": ["intermediate 1", "an adduct"], "is_a_saddle": true, "energy_kJ_per_mol": 57.9, "changing_bonds_ang": ["F–H 2.62"]}]}, "starts_in_the_search": 10536, "doubts": ["Some of these results are doubtful; see the notes after them."], "series": ["Ge–OGe(OH)₃, with OH or F on the centre, in which what changes is the number of F groups on the centre", "Ge(OH)₃ bound to a bridge or a halogen, in which what changes is the group that leaves", "M(OH)₃–OM(OH)₃, in which what changes is the element M", "Ge(OH)₃–OGe(OH)₃ with each etchant"], "structures_ang": {"the separate cluster": ["O -1.713 0.677 0.645", "Ge -0.489 -0.357 1.429", "O 0.066 0.239 2.997", "O -1.063 -1.975 1.843", "O 0.837 -0.387 0.258", "Ge 0.955 0.186 -1.424", "O 2.352 1.255 -1.607", "O -0.570 0.955 -1.904", "O 1.410 -1.136 -2.508", "H -2.595 0.633 1.051", "H 0.411 1.146 2.950", "H -1.401 -2.460 1.071", "H 2.268 2.072 -1.087", "H -1.192 0.974 -1.143", "H 0.725 -1.821 -2.571"], "the reactants' complex": ["O -1.407 1.924 -0.447", "Ge -1.747 0.217 -0.117", "O -3.382 -0.036 -0.730", "O -1.684 -0.162 1.616", "O -0.618 -0.834 -1.011", "Ge 1.155 -0.973 -0.913", "O 1.632 -1.530 0.705", "O 1.935 0.555 -1.351", "O 1.709 -2.121 -2.133", "F 0.881 0.601 2.283", "F 1.096 2.227 0.682", "H -0.526 2.172 -0.084", "H -3.681 -0.955 -0.638", "H -0.798 0.064 1.985", "H 1.416 -0.846 1.380", "H 1.722 1.250 -0.686", "H 1.290 -2.993 -2.047", "H 1.006 1.439 1.507"], "saddle 1": ["O -2.306 0.164 0.473", "Ge -1.370 0.407 -1.022", "O -1.016 2.109 -1.366", "O -2.398 -0.026 -2.397", "O 0.086 -0.601 -1.062", "Ge 1.231 -1.087 0.222", "O 2.096 -2.425 -0.621", "O 0.530 -1.986 1.597", "O 2.686 -0.084 0.440", "F 0.279 0.626 1.383", "F 0.520 2.908 0.871", "H -1.692 0.266 1.225", "H -0.480 2.530 -0.663", "H -2.625 -0.970 -2.410", "H 1.485 -3.109 -0.932", "H 0.049 -1.372 2.177", "H 2.478 0.716 0.947", "H 0.447 1.933 1.137"], "intermediate 1": ["O -0.067 0.873 -2.321", "Ge 1.232 0.110 -1.366", "O 2.253 -0.896 -2.420", "O 2.413 1.315 -0.810", "O 0.551 -0.816 -0.042", "Ge -1.081 -0.695 0.844", "O -0.409 0.598 1.963", "O -1.955 -0.189 -0.662", "O -1.001 -2.414 1.364", "F -2.683 -0.549 1.794", "F 1.361 2.193 1.582", "H -0.919 0.627 -1.886", "H 1.735 -1.547 -2.921", "H 2.117 1.720 0.034", "H -1.087 0.921 2.579", "H -2.875 0.047 -0.462", "H -0.197 -2.814 0.996", "H 0.613 1.518 1.735"], "saddle 2": ["O 3.100 0.678 -0.138", "Ge 1.678 -0.368 -0.289", "O 0.983 -0.373 -1.937", "O 2.343 -1.947 0.159", "O 0.311 0.133 0.696", "Ge -2.168 0.046 0.140", "O -1.937 -1.334 1.239", "O -1.732 -0.172 -1.560", "O -2.165 1.679 0.800", "F -3.931 -0.131 -0.069", "F 0.167 2.323 1.681", "H 2.897 1.607 -0.333", "H 1.440 -0.953 -2.568", "H 1.679 -2.656 0.120", "H -0.998 -1.349 1.495", "H -0.766 -0.258 -1.737", "H 0.378 1.086 1.147", "H -1.278 1.989 1.155"], "the products' complex": ["O 1.725 -0.384 -1.470", "Ge 0.520 0.815 -1.985", "O 0.924 1.386 -3.611", "O 0.603 2.286 -0.991", "O -1.118 0.129 -2.001", "Ge -0.440 -0.610 1.773", "O 1.206 -1.029 1.154", "O -0.700 -0.217 3.503", "O -1.798 -0.518 0.584", "F -0.064 1.184 1.398", "F -0.810 -2.386 2.133", "H 1.355 -1.984 1.253", "H 0.878 0.686 -4.282", "H 0.385 2.044 -0.063", "H 1.571 -0.645 -0.526", "H -0.565 0.733 3.648", "H -2.272 -1.366 0.568", "H -1.400 -0.125 -1.085"]}, "notes_on_the_results": {"doubts": ["For saddle 2: the surface is so flat that the vibrations don't confirm it as a saddle."]}, "run_times": ["search by a learned potential (OrbMol-v2) plus a model of solvation, 2 runs (15 to 18 atoms): 130 to 811 s each on 16 vCPUs (AMD EPYC, Intel Xeon).", "convergence of saddles, with the descents to their ends, by B3LYP-D4 in C-PCM water, in PySCF, 6 runs (18 atoms): 205 to 823 s each on 8 vCPUs (AMD EPYC, Intel Xeon).", "relaxation of the lowest candidates by B3LYP-D4 in C-PCM water, in PySCF, 4 runs (15 to 18 atoms): 238 to 366 s each on 8 vCPUs (AMD EPYC, Intel Xeon).", "vibrations by B3LYP-D4 in C-PCM water, in PySCF, 6 runs (15 to 18 atoms): 256 to 560 s each on 16 vCPUs (AMD EPYC, Intel Xeon).", "def2-TZVPD single points in PySCF, in four functionals in SMD water, and in ωB97M-V also in C-PCM and a vacuum, 12 runs (2 to 18 atoms): 11 to 772 s each on 4 vCPUs (AMD EPYC).", "search by a learned potential (OrbMol-v2) plus a model of solvation, 4 runs (2 to 9 atoms): 11 to 198 s each on 4 vCPUs (AMD EPYC, Intel Xeon).", "relaxation of the lowest candidates by B3LYP-D4 in C-PCM water, in PySCF, 5 runs (2 to 9 atoms): 12 to 87 s each on 4 vCPUs (AMD EPYC, Intel Xeon).", "vibrations by B3LYP-D4 in C-PCM water, in PySCF, 4 runs (2 to 9 atoms): 6 to 126 s each on 4 vCPUs (AMD EPYC)."]}